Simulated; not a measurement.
{"material": "amorphous Si₇₃C₂₇ at 2.516 g/cm³", "family": "covalent amorphous films", "design": {"base": "Si", "second": "C", "second_percent": 27, "third": null, "third_percent": 0, "fourth": null, "fourth_percent": 0, "packing": 103}, "nominal_atomic_percent": {"C": 27.0, "Si": 73.0}, "method": "One cell of this glass, which learned potentials quenched from the melt and DFT then relaxed. One cell's values scatter about the glass's. Springs hindered gas molecules from forming while it was hot, and where there is Si they also hinder any O from bonding to C or H. The density is an input. So fast a quench leaves far more dangling bonds than a real film has, and the composition may really crystallise or unmix. VASP then calculated the cells in r²SCAN+rVV10 at one k-point, without spin. A cell counts as relaxed if no force is over 0.15 eV/Å. A learned potential proposes how the ions follow a strain or a field, and directions in which it slides are pinned. That can leave one cell's modulus a fifth too high. The moduli are Voigt's averages, an upper bound. Neighbours are counted within 0.4 Å of the sum of their covalent radii but not across four-membered rings, and their means are over the atoms other than hydrogen. The mean bond length averages each kind of bond's median, and leaves out bonds to hydrogen. The formation energy is from the elements' crystals and molecules, whose runs had their own cutoff and k-meshes, with no correction. The electrons' responses are plain r²SCAN's. The spectrum is of independent electrons on a finer mesh, with the empty bands raised by HSE06's shift. The index is at 633 nm, from ε∞ in a finite field, with that spectrum's dispersion. A defect's absorption can pull a cell's index below √ε∞.", "check_against_measurements": {"summary": "Against measurements on deposited films, at their measured densities, this method's mean error, and its root-mean-square error in a change, were: Young's modulus 15% high and 31% (9 cases, and 4 with no value); index 31% high and 76% (10 cases, and 7 with no value); dielectric constant κ 4% low and 23% (13 cases, and 1 with no value). Over amorphous materials of all sorts, they were 1% high and 2% for 50 bond lengths, and 1% high and 13% for 53 coordination numbers. The index did no better than predicting no change. No formation energy or thermal conductivity was compared.", "properties": {"Young's modulus": {"bar": "missed, with an error in a change of 31%, against a bar of 22% and 143% for predicting no change", "least_change_taken_as_resolved": "37%"}, "dielectric constant κ": {"bar": "missed, with an error in a change of 23%, against a bar of 15% and 40% for predicting no change", "least_change_taken_as_resolved": "27%"}, "mean bond length": {"bar": "missed, with an error in a change of 2.7% among films, against a bar of 2% and 22% for predicting no change", "least_change_taken_as_resolved": "4%"}, "mean coordination number": {"bar": "missed, with an error in a change of 13% (15% among films), against a bar of 10% and 69% for predicting no change", "least_change_taken_as_resolved": "17%"}}, "failed": {"refractive index": "an error in a change of 76%, against a bar of 3.5% and 18% for predicting no change"}}, "atoms_in_the_cell": {"C": 27, "Si": 73}, "density_g_per_cm3": 2.516, "youngs_modulus_gpa": 166.186, "mean_coordination": 3.96, "mean_bond_length_angstrom": 2.12, "formation_energy_ev_per_atom": 0.236, "pressure_gpa": -2.666, "bulk_modulus_gpa": 104.913, "shear_modulus_gpa": 67.228, "failures": [], "structure_from_the_learned_potential": {"cubic_cell_side_angstrom": 11.615, "positions_angstrom": {"C": [[4.273, 8.286, 11.182], [9.872, 8.008, 11.073], [0.274, 1.049, 11.228], [7.865, 0.167, 3.906], [1.794, 7.749, 2.135], [9.14, 9.53, 8.329], [7.323, 7.939, 3.772], [9.837, 9.715, 4.256], [10.451, 0.47, 2.286], [9.567, 11.228, 10.956], [3.117, 11.19, 10.441], [0.254, 9.895, 9.681], [8.518, 9.72, 1.59], [10.988, 1.644, 4.652], [1.114, 10.528, 3.816], [9.55, 7.18, 5.808], [2.544, 9.317, 8.185], [2.313, 2.913, 8.301], [7.265, 9.109, 10.504], [0.136, 10.081, 6.726], [3.429, 10.36, 1.781], [10.307, 7.245, 2.597], [6.868, 6.412, 0.056], [11.352, 7.312, 7.948], [8.377, 6.552, 8.754], [0.119, 9.774, 0.993], [0.757, 7.829, 4.918]], "Si": [[10.095, 8.632, 1.246], [6.941, 6.349, 7.51], [6.871, 9.105, 2.349], [10.05, 10.819, 7.216], [9.175, 10.869, 2.91], [6.323, 0.753, 0.303], [9.226, 7.959, 4.086], [3.426, 7.231, 2.992], [8.646, 3.729, 6.618], [2.687, 8.164, 5.048], [11.589, 9.531, 4.944], [10.993, 6.456, 11.183], [2.7, 10.562, 4.834], [3.527, 6.575, 10.804], [4.099, 0.72, 9.339], [4.056, 2.637, 7.578], [4.374, 8.784, 1.499], [11.377, 6.767, 6.113], [9.98, 5.614, 1.534], [1.603, 4.597, 7.928], [7.829, 2.04, 3.664], [1.93, 10.852, 7.013], [3.047, 2.765, 10.083], [3.101, 9.392, 10.137], [10.115, 2.185, 3.081], [0.51, 4.563, 5.864], [5.351, 1.115, 6.303], [1.214, 4.737, 3.601], [9.178, 4.758, 8.77], [5.325, 5.205, 11.376], [6.955, 6.075, 3.783], [6.261, 0.336, 8.395], [0.673, 8.941, 8.146], [1.014, 8.989, 11.108], [3.159, 1.858, 1.675], [10.724, 1.312, 7.987], [11.444, 3.769, 1.932], [8.568, 10.66, 5.357], [8.782, 3.206, 10.612], [10.953, 11.445, 0.654], [9.499, 7.746, 7.691], [1.58, 9.671, 2.168], [11.377, 5.682, 8.962], [5.067, 4.914, 7.529], [1.26, 2.479, 0.354], [4.634, 3.72, 1.605], [6.688, 2.925, 5.529], [7.231, 9.756, 8.716], [6.711, 9.15, 5.161], [6.171, 10.955, 3.743], [6.872, 1.969, 9.966], [7.953, 10.577, 0.015], [6.793, 2.827, 1.694], [10.682, 2.702, 6.092], [3.606, 4.913, 3.371], [5.29, 4.847, 5.052], [3.919, 0.041, 0.447], [5.24, 3.615, 9.68], [0.492, 6.992, 3.253], [10.066, 9.68, 9.99], [3.304, 6.129, 8.435], [5.914, 8.436, 7.217], [1.438, 1.24, 8.101], [1.27, 11.594, 10.028], [8.195, 7.354, 10.472], [6.08, 8.144, 11.508], [7.626, 5.251, 1.501], [3.963, 11.587, 3.185], [8.319, 5.77, 5.655], [3.565, 8.095, 7.232], [1.53, 6.89, 0.415], [10.191, 1.326, 10.29], [0.071, 0.405, 3.665]]}}, "structure_relaxed_by_dft": {"cubic_cell_side_angstrom": 11.615, "positions_angstrom": {"C": [[4.272, 8.306, 11.186], [9.875, 7.997, 11.06], [0.28, 1.046, 11.205], [7.852, 0.148, 3.894], [1.797, 7.746, 2.104], [9.128, 9.529, 8.311], [7.312, 7.956, 3.782], [9.837, 9.701, 4.257], [10.457, 0.447, 2.278], [9.557, 11.237, 10.939], [3.15, 11.246, 10.387], [0.25, 9.903, 9.663], [8.525, 9.705, 1.578], [10.996, 1.633, 4.651], [1.113, 10.509, 3.81], [9.553, 7.166, 5.802], [2.538, 9.315, 8.19], [2.343, 2.881, 8.368], [7.263, 9.111, 10.509], [0.133, 10.079, 6.719], [3.374, 10.384, 1.756], [10.298, 7.226, 2.579], [6.883, 6.421, 0.081], [11.36, 7.296, 7.942], [8.37, 6.541, 8.744], [0.111, 9.767, 0.977], [0.767, 7.811, 4.906]], "Si": [[10.094, 8.618, 1.228], [6.939, 6.327, 7.498], [6.883, 9.088, 2.32], [10.054, 10.835, 7.204], [9.183, 10.855, 2.902], [6.32, 0.722, 0.331], [9.229, 7.948, 4.08], [3.428, 7.239, 2.979], [8.646, 3.727, 6.583], [2.693, 8.141, 5.047], [11.591, 9.514, 4.941], [11.0, 6.434, 11.169], [2.71, 10.541, 4.834], [3.526, 6.578, 10.799], [4.296, 0.811, 9.496], [4.151, 2.7, 7.716], [4.311, 8.809, 1.459], [11.382, 6.752, 6.106], [9.976, 5.584, 1.493], [1.599, 4.557, 7.946], [7.825, 2.033, 3.663], [1.922, 10.854, 6.997], [3.017, 2.812, 10.183], [3.104, 9.436, 10.127], [10.102, 2.157, 3.079], [0.508, 4.539, 5.867], [5.294, 1.137, 6.332], [1.207, 4.723, 3.598], [9.185, 4.72, 8.758], [5.35, 5.234, 11.361], [6.962, 6.083, 3.773], [6.326, 0.341, 8.378], [0.662, 8.934, 8.137], [1.026, 9.003, 11.094], [3.17, 1.88, 1.679], [10.722, 1.325, 7.979], [11.414, 3.746, 1.948], [8.571, 10.649, 5.354], [8.813, 3.256, 10.694], [10.954, 11.439, 0.63], [9.505, 7.742, 7.683], [1.553, 9.673, 2.158], [11.367, 5.651, 8.949], [5.022, 4.945, 7.426], [1.231, 2.464, 0.403], [4.634, 3.737, 1.595], [6.668, 2.909, 5.527], [7.222, 9.74, 8.713], [6.699, 9.161, 5.186], [6.159, 10.914, 3.704], [6.95, 1.932, 10.014], [7.961, 10.58, 0.013], [6.794, 2.847, 1.725], [10.665, 2.687, 6.097], [3.595, 4.927, 3.337], [5.287, 4.847, 4.997], [3.875, 0.055, 0.446], [5.227, 3.51, 9.831], [0.491, 6.98, 3.231], [10.062, 9.689, 9.974], [3.283, 6.107, 8.443], [5.894, 8.406, 7.225], [1.412, 1.249, 8.037], [1.263, 11.613, 9.966], [8.198, 7.347, 10.465], [6.089, 8.158, 11.542], [7.632, 5.225, 1.544], [3.958, 11.597, 3.181], [8.307, 5.759, 5.65], [3.547, 8.072, 7.244], [1.513, 6.881, 0.379], [10.183, 1.348, 10.267], [0.062, 0.371, 3.679]]}}, "run_times": ["melt and quenches on learned NEPs in LAMMPS, and an anneal on PET-MAD-S 1.6, 6 runs (100 atoms): 2,576 to 4,542 s each on 4 vCPUs (AMD EPYC, Intel Xeon).", "r²SCAN+rVV10 relaxation in VASP, 6 runs (100 atoms): 361 to 1,275 s each on 16 vCPUs (AMD EPYC, Intel Xeon).", "r²SCAN response to a field in VASP, 4 runs (100 atoms): 928 to 3,853 s each on 16 vCPUs (AMD EPYC, Intel Xeon).", "r²SCAN+rVV10 force constants in VASP, 4 runs (100 atoms): 454 to 667 s each on 16 vCPUs (AMD EPYC, Intel Xeon).", "r²SCAN+rVV10 elastic constants in VASP, 6 runs (100 atoms): 649 to 1,402 s each on 16 vCPUs (AMD EPYC, Intel Xeon).", "HSE06 levels in VASP, 4 runs (100 atoms): 87 to 133 s each on 16 vCPUs (AMD EPYC, Intel Xeon).", "r²SCAN optical spectrum in VASP, 4 runs (100 atoms): 278 to 524 s each on 16 vCPUs (AMD EPYC, Intel Xeon)."]}